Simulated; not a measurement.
{"formula": "Cs2K2OBr2", "space_group": "I4/mmm", "property": "spin–orbit splittings at the band edges", "method": {"name": "r²SCAN with spin–orbit coupling", "program": "dft", "known_error": "In our tests on 11 semiconductors with no atom heavier than tellurium, r²SCAN's split-off energies were typically 5% under the measured ones (in Carrier and Wei, arXiv:cond-mat/0403409), while its gaps are usually too narrow, and its spin splittings have had only one test against measurement (Sakano et al., arXiv:1205.3005)."}, "notes": ["The bands, and so the gap, were made self-consistent with spin–orbit coupling, with no atom moved.", "The crystal has an inversion, which with time reversal keeps every level twofold, so no band's spins are split.", "The remaining notes are on the crystal's structure and ground state.", "The gap in r²SCAN+rVV10 is typically 20 to 30% too narrow, by our tests."], "structure": {"cell": {"a": 5.234, "c": 17.642}, "sites": [["Cs", "4e", 0, 0, 0.1557], ["K", "4c", 0, 0.5, 0], ["O", "2a", 0, 0, 0], ["Br", "4e", 0, 0, 0.3713]], "relaxed_in": "r²SCAN+rVV10", "starting_structure": "a calculated one, made by putting other elements into a structure from the Materials Project or the Crystallography Open Database and relaxing it with the learned potential PET-OMat"}, "values": {"r²SCAN_gap_without_the_coupling_eV": 1.75, "r²SCAN_gap_with_the_coupling_eV": 1.74, "valence_top_at": "Γ", "conduction_bottom_at": "Γ", "valence_spin_splitting_meV": 0, "valence_spin_splitting_coefficient_α_eV_Å": 0, "conduction_spin_splitting_meV": 0, "conduction_spin_splitting_coefficient_α_eV_Å": 0}, "ground_state": {"method": "r²SCAN+rVV10", "program": "dft", "energy_above_hull_meV_per_atom": 0, "magnetic_order": "none"}, "notes_on_the_results": {"notes": ["Without the coupling, the valence edge at Γ has three levels within 106 meV. With it, the second pair of levels there lies 19 meV lower than the first, and the third 114 meV lower. The closest fit to one threefold level has a split-off energy of 28 meV. That doesn't count as a value, since unrelated levels can fit so small an energy by chance.", "Without the coupling, the conduction edge isn't a threefold level that lies clear of the other bands, so it gets no split-off energy."]}, "run_times": {"this_property": ["r²SCAN single point, 2 runs (7 atoms): 4 s (36 k-points) and 8 s (147 k-points) on 4 vCPUs (AMD EPYC).", "r²SCAN single point with band energies, 2 runs (7 atoms, 36 k-points): 6 s (bands at 4 k-points) and 9 s (bands at 49 k-points) on 4 vCPUs (AMD EPYC).", "r²SCAN+SOC single point with band energies (7 atoms, 36 k-points, with a search for the band edges over many further k-points): 7 s on 16 vCPUs (AMD EPYC).", "Together these used 3.7 vCPU-minutes."]}}